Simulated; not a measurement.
{"formula": "NaIn2WF8", "space_group": "C2/m", "property": "refractive index and optical absorption", "method": {"name": "r²SCAN+U by independent particles, moved to HSE06's gap, without excitons, local fields, phonons or spin–orbit coupling", "program": "dft", "known_error": "We have no test on magnets, and in our tests on 54 other crystals with direct gaps over 1.2 eV, it missed the refractive index measured below the gap by 3% on average."}, "notes": ["In a magnet one shift for all transitions is crude, and those within an ion's own shell, which colour many such crystals, are missing. If p, d or f levels of W form a band edge, spin–orbit coupling mixes them, which can brighten a weak or forbidden transition, though not one that parity forbids.", "Spin–orbit coupling, which is left out, may change the gap and this spectrum.", "The onsets share the error of HSE06's gap. In our one test on a magnet of a 4d or 5d metal HSE06's gap was about 2 eV wider than the measured one, and in 44 magnetic insulators of 3d metals it missed by 0.7 eV on average.", "The remaining notes are on the crystal's structure and ground state.", "The gap in r²SCAN+U may be too narrow, but a U on Mo or W can also open a gap in a crystal that is really a metal.", "r²SCAN+U can choose the wrong magnetic order, or give one to a crystal that really has none."], "caution": "Some of these results are doubtful; see the notes after them.", "structure": {"cell": {"a": 7.542, "b": 7.507, "c": 6.691, "beta": 93.06}, "sites": [["Na", "2a", 0, 0, 0], ["In", "4i", 0.4856, 0, 0.7308], ["W", "2c", 0, 0, 0.5], ["F", "4g", 0, 0.328, 0], ["F", "4i", 0.1832, 0, 0.7397], ["F", "8j", 0.1238, 0.1782, 0.3488]], "relaxed_in": "r²SCAN+U (U = 3 eV on W)", "starting_structure": "a calculated one from the Alexandria database"}, "values": {"refractive_index_at_long_wavelengths": 2.65, "electronic_permittivity": 7.02, "refractive_index_at_589_nm": 1.12, "refractive_index_at_589_nm_by_polarisation": {"at 3° from c": 0.0, "nearly perpendicular to the bc plane": 1.43, "along b": 1.67}, "birefringence_at_long_wavelengths": 1.94, "birefringence_at_589_nm": 1.667, "abbe_number": null, "onset_of_direct_absorption_at_1_per_μm_eV": 1.01, "onset_above_band_gap_eV": 0.12, "onset_of_direct_absorption_at_10_per_μm_eV": 1.03, "direct_absorption_at_589_nm_per_μm": 0.029, "efficiency_of_an_ideal_solar_cell_0.5_μm_thick_by_direct_absorption_percent": 20.7}, "ground_state": {"method": "r²SCAN+U", "program": "dft", "energy_above_hull_meV_per_atom": 181, "magnetic_order": "antiferromagnetic", "kind_of_order_is_decided_in_this_method": false}, "notes_on_the_results": {"notes": ["Every transition is moved up by 0.46 eV, which makes the least direct gap 1.00 eV, as in HSE06. The band gap in HSE06 is 0.89 eV, and without phonons nothing is absorbed between the two.", "The transition across r²SCAN+U's least direct gap is weak: its Kane energy 2|p|²/m is 0.75 eV, as a mean over polarisations. No transition at that point up to 3.0 eV higher has a mean Kane energy of 1 eV. But absorption is strong just above that gap, so the transition across the least direct gap doesn't describe the edge.", "The polarisations' onsets lie close together: their spread, from where one reaches 1 per μm to where all do, is 0.02 eV.", "Up to 8 eV, the mean ε₂, smoothed by 0.1 eV, has 6 peaks, of which the lowest in energy and the most prominent are 22 at 1.1 eV, 2.0 at 3.5 eV, 2.2 at 6.2 eV and 2.4 at 7.5 eV.", "Light of 589 nm lies above the direct gap, so the index there is the real part of a complex one, which we haven't tested and which can change fast with the wavelength. The mean index rises by 0.9229 from 656 to 486 nm, for an Abbe number of 0.1, which doesn't count, since the crystal absorbs at or near those wavelengths.", "Sunlight (AM1.5G) offers 52.1 mA/cm² above the band gap of 0.89 eV, of which a film 500 nm thick on a mirror, with no reflection at its front, absorbs 37.8 by direct transitions. With only the radiative loss of a perfect absorber with that gap, a film's efficiency would be 20.7%.", "The remaining notes are on the crystal's structure and ground state.", "The crystal's relaxation began in space group P-1 with 12 atoms in the primitive cell, and ended within 0.03 Å of the higher symmetry of space group C2/m.", "Started from a learned potential's guess instead, DFT relaxes the crystal into another form, with space group P-1 and 17.67 Å³ per atom, which is 22 meV per atom lower, and which the energy above the hull doesn't count.", "The lowest calculated mixture of competing phases rests on the fitted energy of W, with which that metal's compounds are usually off by 0.1 eV for each of its atoms, and seldom by over 0.3. Alloys and other metal-rich compounds of W are left out in r²SCAN+U, and one of them might lower the mixture.", "The ground state leaves out spin–orbit coupling, which is strong on W, and can change or remove the moments, and with them the order and any gap."]}, "run_times": {"this_property": ["HSE06 single point with band energies, 2 runs (24 atoms, 3×3×3 k-mesh, bands at 12 k-points, spin-polarised): 2.0 to 2.1 min each on 16 vCPUs (Intel Xeon).", "PBEsol+U single point, 2 runs (24 atoms, 8 k-points, spin-polarised): 21 to 23 s each on 4 vCPUs (Intel Xeon).", "PBEsol+U search for the lowest filling of the orbitals (24 atoms, 8 k-points, spin-polarised, light settings): 2.1 min on 4 vCPUs (Intel Xeon).", "r²SCAN+U single point with independent-particle optics (24 atoms, 120 k-points, 60-point k-mesh for the optics, 193 bands, k·p interpolation between the k-points, spin-polarised): 2.7 min on 16 vCPUs (Intel Xeon).", "r²SCAN+U single point with independent-particle optics (24 atoms, 120 k-points, 1 k-point for the optics, 42 empty bands, spin-polarised): 2.4 min on 16 vCPUs (Intel Xeon).", "Together these used 2.7 vCPU-hours."]}}